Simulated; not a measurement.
{"formula": "C10H14NO5P", "space_group": "P2_1", "property": "band gap", "method": {"name": "HSE06, without phonons or spin–orbit coupling, but for the values that name the coupling", "program": "dft", "known_error": "In our tests on crystals of molecules or rare-gas atoms, HSE06's gap was 2 to 4.6 eV narrower than our G₀W₀'s and 3.8 narrower than one measured band gap, though 0.3 above one edge of absorption."}, "notes": ["Coordinates of k are in the reciprocal axes of the conventional cell."], "structure": {"cell": {"a": 4.792, "b": 5.177, "c": 22.731, "beta": 94.37}, "sites": [["C", "2a", 0.0423, -0.0528, 0.0928], ["C", "2a", 0.0031, 0.8812, 0.151], ["C", "2a", 0.0285, 0.634, 0.3493], ["C", "2a", 0.1172, 0.3313, 0.9535], ["C", "2a", 0.1268, 0.3239, 0.2724], ["C", "2a", 0.2009, 0.1989, 0.8377], ["C", "2a", 0.2065, 0.3261, 0.6438], ["C", "2a", 0.1816, 0, 0.2007], ["C", "2a", 0.3195, 0.1496, 0.9421], ["C", "2a", 0.3617, 0.0845, 0.884], ["H", "2a", 0.2021, 0.0874, 0.0838], ["H", "2a", 0.0815, 0.3828, 0.9986], ["H", "2a", 0.1341, 0.4805, 0.6139], ["H", "2a", 0.2351, 0.147, 0.7926], ["H", "2a", 0.1935, 0.7621, 0.4949], ["H", "2a", 0.2119, 0.7326, 0.3343], ["H", "2a", 0.2759, 0.4096, 0.6865], ["H", "2a", 0.262, 0.8871, 0.6997], ["H", "2a", 0.2907, 0.8521, 0.2282], ["H", "2a", 0.3378, 0.1304, 0.1849], ["H", "2a", 0.3832, 0.2335, 0.6251], ["H", "2a", 0.4442, 0.0594, 0.9783], ["H", "2a", 0.5211, 0.9451, 0.8746], ["H", "2a", 0.5571, 0.318, 0.4202], ["P", "2a", 0.1344, 0.4842, 0.4201], ["O", "2a", 0.0003, 0.1416, 0.2375], ["O", "2a", 0.1177, 0.8644, 0.5553], ["O", "2a", 0.2856, 0.6934, 0.4596], ["O", "2a", 0.3581, 0.2762, 0.4076], ["O", "2a", 0.3741, 0.3832, 0.2715], ["N", "2a", 0.0555, 0.9339, 0.693]], "relaxed_in": "r²SCAN+rVV10", "starting_structure": "a measured one from the Crystallography Open Database"}, "values": {"band_gap_eV": 4.63, "gap_type": "indirect", "valence_top_at": "zone-boundary point k = (0.5, 0.5, −0.5)", "conduction_bottom_at": "Γ", "least_direct_gap_eV": 5.05, "least_direct_gap_at": "Γ", "band_gap_with_spin_orbit_eV": 4.63}, "ground_state": {"method": "r²SCAN+rVV10", "program": "dft", "energy_above_hull_meV_per_atom": 168, "band_gap_eV": 3.9, "magnetic_order": "none"}, "notes_on_the_results": {"notes": ["Spin–orbit coupling doesn't change the gap in r²SCAN on this structure, and so is taken not to change HSE06's.", "The remaining notes are on the crystal's structure and ground state.", "Its volume ends 8% smaller and its cell's b ends 6% shorter than in the measured structure from which it began. The calculation leaves out thermal and zero-point expansion."]}, "run_times": {"this_property": ["HSE06 single point with band energies (62 atoms, 12 k-points, bands at 7 k-points): 39 s on 16 vCPUs (AMD EPYC).", "r²SCAN single point, 2 runs (62 atoms): 13 s (25 k-points) and 60 s (84 k-points) on 16 vCPUs (Intel Xeon).", "r²SCAN single point with band energies, 2 runs (62 atoms, 25 k-points): 16 s (bands at 21 k-points) and 33 s (bands at 56 k-points) on 16 vCPUs (AMD EPYC).", "r²SCAN+SOC single point with band energies (62 atoms, 25 k-points, with a search for the band edges over many further k-points): 1.9 min on 16 vCPUs (AMD EPYC).", "Together these used 74 vCPU-minutes.", "Of these, the runs added for a study of the band edges with spin–orbit coupling (methods run: r²SCAN, r²SCAN+SOC) used 63 vCPU-minutes.", "A calculation may also rest on runs that weren't added for it."]}}